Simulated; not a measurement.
{"formula": "MnGa2Te3S", "space_group": "P1", "property": "orbital make-up of the electronic states", "method": {"name": "r²SCAN+rVV10, with Löwdin's projections of the states", "program": "our DFT code", "known_error": "In our tests on 61 crystals, our DFT code and VASP agreed within 0.05 eV on a centre and 1 point on a share nine times in ten, but another choice of orbitals often changes a share by 10 to 60% of itself, and typically moves a centre by 0.1 eV, or by 0.3 for an early metal's d and 0.7 for a metal's p."}, "notes": ["Our DFT code projects the states on free atoms' orbitals, made orthogonal by Löwdin's method, and our own script averages over energy, so counts and shares are approximate.", "A shell's centre is the mean energy of the middle 80% of its filled states, over all its element's atoms, and its marks are the means around their 10% and 90% points. Its count includes its share of the bonds, so a formally empty shell has one too.", "Energies are from the valence-band top, and states are counted down to −12 eV, or −17 for Ga 4s, Ga 4p, Te 5s, Te 5p and S 3p. A shell may have gaps between its marks, so its centre is a mean and needn't be a level. Weight in a distant band can pull a mark far out, and the centre too.", "The shares of the highest filled and the lowest empty state are means over any states that are degenerate with them. Those within 0.3 eV can differ, since a flatter band nearby can outweigh that state.", "The rest of the states lies in shells that aren't named, such as most elements' outer s, or in no orbital, as between the atoms. Most metals' empty p shells aren't projected on, so their neighbours' counts and shares take in part of that weight.", "These states are calculated without spin–orbit coupling, which would split Te 5p.", "The remaining notes are on the crystal's structure and ground state.", "Without a U, the gap in r²SCAN+rVV10 of a compound with moments on an open d shell can be several times too narrow.", "With spin–orbit coupling a gap in r²SCAN+rVV10 is usually too narrow, so it needn't be nearer the real one than the gap without.", "r²SCAN+rVV10 can choose the wrong magnetic order, or give one to a crystal that really has none."], "values": {"filled_shells": {"Mn 3d": {"electrons_per_atom": 5.3, "centre_eV": -3.03, "lower_mark_eV": -4.0, "upper_mark_eV": -1.3}, "Ga 4s": {"electrons_per_atom": 1.1, "centre_eV": -7.1, "lower_mark_eV": -12.3, "upper_mark_eV": -4.0}, "Ga 4p": {"electrons_per_atom": 1.9, "centre_eV": null, "lower_mark_eV": null, "upper_mark_eV": -1.4}, "Te 5s": {"electrons_per_atom": 1.7, "centre_eV": -10.79, "lower_mark_eV": -11.6, "upper_mark_eV": -6.5}, "Te 5p": {"electrons_per_atom": 4.4, "centre_eV": -2.21, "lower_mark_eV": -5.0, "upper_mark_eV": -0.5}, "S 3p": {"electrons_per_atom": 4.7, "centre_eV": -3.22, "lower_mark_eV": -6.0, "upper_mark_eV": -1.2}}, "shares_within_0.3_eV_of_the_valence_band_top_percent": {"Te 5p": 75, "Mn 3d": 8, "S 3p": 7, "Ga 4p": 4, "Te 5s": 2, "Ga 4s": 1, "the rest": 3}, "shares_within_0.3_eV_of_the_conduction_band_bottom_percent": {"Mn 3d": 44, "Ga 4s": 19, "Te 5p": 18, "Ga 4p": 5, "S 3p": 4, "Te 5s": 1, "the rest": 9}, "shares_of_the_highest_filled_state_percent": {"Te 5p": 70, "S 3p": 10, "Mn 3d": 8, "Ga 4p": 6, "Te 5s": 1, "Ga 4s": 1, "the rest": 3}, "shares_of_the_lowest_empty_state_percent": {"Mn 3d": 32, "Te 5p": 27, "Ga 4s": 26, "Ga 4p": 4, "S 3p": 2, "the rest": 9}}, "structure": {"cell": {"a": 5.889, "b": 5.998, "c": 6.994, "alpha": 115.04, "beta": 113.26, "gamma": 91.16}, "sites": [["Mn", "1a", 0, 0, 0], ["Ga", "1a", 0.2291, 0.6946, 0.4673], ["Ga", "1a", 0.4544, 0.4567, 0.9861], ["Te", "1a", 0.0678, 0.5585, 0.7092], ["Te", "1a", 0.5944, 0.1013, 0.7083], ["Te", "1a", 0.8393, 0.8489, 0.2527], ["S", "1a", 0.3506, 0.3619, 0.2344]], "relaxed_in": "r²SCAN+rVV10", "starting_structure": "a calculated one from the Open Quantum Materials Database"}, "ground_state": {"method": "r²SCAN+rVV10", "program": "our DFT code", "energy_above_hull_meV_per_atom": 51, "magnetic_order": "antiferromagnetic"}, "notes_on_the_results": {"notes": ["Part of Ga 4p lies far down, among the s bands, which pull its lower mark down to −11.8 eV, and can pull its centre too, which comes out at −4.99 eV, so neither is given as a value."]}, "run_times": {"this_property": ["Our DFT code, r²SCAN+rVV10 single point with density of states (14 atoms, 60 k-points, 594-point k-mesh for the density of states, spin-polarised): 3.2 min on 16 vCPUs (AMD EPYC)."]}}